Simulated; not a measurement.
{"formula": "CsP4H7", "space_group": "P1", "property": "refractive index and optical absorption", "method": {"name": "r²SCAN by independent particles, moved to HSE06's gap, without excitons, local fields, phonons or spin–orbit coupling", "program": "dft", "known_error": "In our tests on 54 crystals with direct gaps over 1.2 eV, it missed the refractive index measured below the gap by 3% on average, while Abbe numbers were about a quarter too high, and absorption near the edge was often only half the measured."}, "notes": ["Local fields, which are strong in a molecule or a molecular ion, would lower the index most along its bonds, and can halve the birefringence.", "The onsets share the error of HSE06's gap. In our tests on 150 semiconductors to which it gave 1 to 4 eV, HSE06 missed the measured gap by 0.3 eV on average, and was up to about 1 eV too narrow in ionic ones.", "Coordinates of k are in the reciprocal axes of the conventional cell.", "The remaining notes are on the crystal's structure and ground state.", "The gap in r²SCAN is typically 20 to 30% too narrow, by our tests."], "values": {"refractive_index_at_long_wavelengths": 1.95, "electronic_permittivity": 3.81, "refractive_index_at_589_nm": 2.05, "refractive_index_at_589_nm_by_polarisation": {"at 36° from a": 1.94, "at 39° from b": 2.05, "at 53° from b": 2.15}, "birefringence_at_long_wavelengths": 0.175, "birefringence_at_589_nm": 0.212, "abbe_number": 12, "onset_of_direct_absorption_at_1_per_μm_eV": 3.01, "onset_above_band_gap_eV": 0.21, "onset_of_direct_absorption_at_10_per_μm_eV": 3.48, "direct_absorption_at_589_nm_per_μm": 0, "efficiency_of_an_ideal_solar_cell_0.5_μm_thick_by_direct_absorption_percent": 4.0}, "structure": {"cell": {"a": 5.982, "b": 6.153, "c": 7.01, "alpha": 111.19, "beta": 96.48, "gamma": 113.25}, "sites": [["Cs", "1a", 0, 0, 0], ["P", "1a", 0.2848, 0.2073, 0.5927], ["P", "1a", 0.2779, 0.5678, 0.7899], ["P", "1a", 0.6261, 0.7619, 0.4448], ["P", "1a", 0.7401, 0.4873, 0.2299], ["H", "1a", 0.0702, 0.4753, 0.8737], ["H", "1a", 0.129, 0.6067, 0.6436], ["H", "1a", 0.364, 0.6434, 0.3317], ["H", "1a", 0.5553, 0.3246, 0.6743], ["H", "1a", 0.5471, 0.3715, 0.0317], ["H", "1a", 0.6085, 0.2829, 0.2878], ["H", "1a", 0.7057, 0.9451, 0.3572]], "relaxed_in": "r²SCAN", "starting_structure": "a calculated one from the Alexandria database"}, "ground_state": {"method": "r²SCAN", "program": "dft", "energy_above_hull_meV_per_atom": 40, "magnetic_order": "none"}, "notes_on_the_results": {"notes": ["Every transition is moved up by 0.57 eV, which makes the least direct gap 2.99 eV, as in HSE06. The band gap in HSE06 is 2.80 eV, and without phonons nothing is absorbed between the two.", "The transition across r²SCAN's least direct gap, at a point near k = (−0.07, 0.41, 0.22), is weak: its Kane energy 2|p|²/m is 0.30 eV, as a mean over polarisations. The first transition at that point whose mean Kane energy is 1 eV or more lies 1.38 eV higher.", "Some polarisation reaches 1 per μm at 2.99 eV, and at 3.19 eV all of them do, a spread of 0.20 eV. The first polarisation lies at 14° from b and the last at 9° from a, 79° apart.", "Up to 10 eV, the mean ε₂, smoothed by 0.1 eV, has 6 peaks, of which the lowest in energy and the most prominent are 2.0 at 3.9 eV, 2.7 at 4.5 eV, 5.2 at 5.9 eV and 4.9 at 8.6 eV.", "Sunlight (AM1.5G) offers 3.1 mA/cm² above the band gap of 2.80 eV, of which a film 500 nm thick on a mirror, with no reflection at its front, absorbs 1.8 by direct transitions. With only the radiative loss of a perfect absorber with that gap, a film's efficiency would be 4.0%."]}, "run_times": {"this_property": ["HSE06 single point with band energies (12 atoms, 48 k-points, bands at 7 k-points): 19 s on 16 vCPUs (Intel Xeon).", "r²SCAN single point with independent-particle optics (12 atoms, 80 k-points, 40-point k-mesh for the optics, 61 bands, k·p interpolation between the k-points): 54 s on 4 vCPUs (Intel Xeon).", "r²SCAN single point with independent-particle optics (12 atoms, 80 k-points, 1 k-point for the optics, 19 empty bands): 25 s on 4 vCPUs (Intel Xeon).", "Together these used 10 vCPU-minutes."]}}